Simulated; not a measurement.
{"formula": "LaRu4P12", "space_group": "Im-3", "property": "the elastic constants, and the bulk, shear and Young's moduli", "method": {"name": "small strains, starting from the crystal as relaxed in r²SCAN+D4", "program": "our DFT code", "run_in": "r²SCAN+D4", "as_run": ["Our DFT code strained the relaxed crystal, in r²SCAN+D4."], "in_general": "The cell is strained slightly along each independent direction, its atoms are relaxed, and the elastic constants are read from the stresses, in the ground state's own method and magnetic order. The moduli are Hill's means for a dense polycrystal at 0 K. They say how a perfect crystal gives at first, and nothing of when it yields or breaks. Our DFT code, VASP or ABINIT gives the forces and stresses, and our own scripts fit the constants to them. Outside our DFT code they also relax the atoms, and they correct VASP's stress for its cutoff."}, "notes": ["Our DFT code strained the relaxed crystal, in r²SCAN+D4."], "values": {"bulk_modulus_in_GPa": 178, "shear_modulus_in_GPa": 112, "Young's_modulus_in_GPa": 278}, "structure": {"cell": {"a": 8.061}, "sites": [["La", "2a", 0, 0, 0], ["Ru", "8c", 0.25, 0.25, 0.25], ["P", "24g", 0, 0.1439, 0.3583]], "relaxed_in": "r²SCAN+D4", "starting_structure": "a calculated one from the Materials Project"}, "notes_on_the_results": {"notes": ["Elastic constants in GPa (atoms relaxed under strains of about 2%): C₁₁ = 323, C₁₂ = 106, C₄₄ = 114.", "A polycrystal, by Hill's mean: bulk modulus 178 GPa, shear modulus 112 GPa, Young's modulus 278 GPa, Poisson's ratio 0.24.", "A scan of these strained cells with the program dftd4 found no sharp step in D4."]}, "run_times": {"this_calculation": ["Our DFT code, r²SCAN+D4 relaxation in a fixed cell for the elastic constants, 3 runs (17 atoms, 10×10×10 k-mesh): from 21 s (2 steps) to 2.0 min (5 steps) on 16 vCPUs (AMD EPYC), summing to 4.2 min.", "dftd4, D4 dispersion coefficients under strain (17 atoms): 2 s on 4 vCPUs (Intel Xeon).", "Together these used 67 vCPU-minutes."]}}